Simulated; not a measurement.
{"formula": "Cs4TeS", "space_group": "P4/mmm", "property": "relaxed structure and formation energy", "method": {"name": "r²SCAN+rVV10", "program": "dft"}, "notes": ["A learned potential took the relaxation's first steps, and DFT finished it. No distortion of lower symmetry was looked for, except any that an order of spins or orbitals brings, so the crystal may be unstable against one.", "The values with spin–orbit coupling rest on a further run, with no atom moved. All the others leave it out.", "The hull is built from a list of measured and predicted phases of these elements, in the same method. Most of those were relaxed by a learned potential and then loosely by DFT, which in a few left the potential's cell as it was.", "The formation energy is relative to bcc Cs, trigonal Te and orthorhombic S₈.", "Our list of phases has no other structure of this formula, so none was compared.", "The gap in r²SCAN+rVV10 is typically 20 to 30% too narrow, by our tests."], "values": {"formation_energy_eV_per_atom": -1.234, "energy_above_hull_meV_per_atom": 34, "cohesive_energy_eV_per_atom": 2.68, "band_gap_eV": 2.02, "gap_is_direct": false, "least_direct_gap_eV": 2.04, "density_g_per_cm3": 3.79, "volume_Å3_per_atom": 50.47, "magnetic_order": "none", "formation_energy_with_spin_orbit_eV_per_atom": -1.233, "band_gap_with_spin_orbit_eV": 1.95, "least_direct_gap_with_spin_orbit_eV": 1.95, "dimensions_of_bonding": 3, "is_polar": false, "nearest_neighbours_Å": {"Cs–S": 3.56, "Cs–Te": 3.77}, "neighbours": {"Cs": "2 S at 3.56 Å and 2 Te at 3.77 Å [CsS₂Te₂ tetrahedron, angles 104 to 113°]", "Te": "8 Cs at 3.77 Å [TeCs₈ cube]", "S": "8 Cs at 3.56 Å [SCs₈ cube]"}, "shortest_distances_of_other_pairs_Å": {"Cs–Cs": 3.95}, "lowest_mixture_of_other_formulas": [{"formula": "Cs2S", "space_group": "Pnma", "share_of_atoms": 0.5, "formation_energy_eV_per_atom": -1.279, "structure_is_from": "the Materials Project"}, {"formula": "Cs2Te", "space_group": "Pnma", "share_of_atoms": 0.5, "formation_energy_eV_per_atom": -1.257, "structure_is_from": "the Materials Project"}], "energy_above_that_mixture_meV_per_atom": 34}, "structure": {"cell": {"a": 5.93, "c": 8.61}, "sites": [["Cs", "4i", 0, 0.5, 0.2705], ["Te", "1a", 0, 0, 0], ["S", "1d", 0.5, 0.5, 0.5]], "relaxed_in": "r²SCAN+rVV10", "before_relaxation": {"source": "a calculated one from the Open Quantum Materials Database", "space_group": "P4/mmm", "cell": {"a": 6.055, "c": 8.684}, "sites": [["Cs", "4i", 0, 0.5, 0.2675], ["Te", "1a", 0, 0, 0], ["S", "1d", 0.5, 0.5, 0.5]]}}, "notes_on_the_results": {"notes": ["The relaxed crystal is itself among the listed phases, one from OQMD.", "No moments survive from a start with parallel spins.", "The band gap is indirect, from M to Γ. The least direct gap lies at Γ."], "on_the_method": {"known_error": "On compounds with a large volume per atom in our tests, it missed measured formation enthalpies by 0.06 eV per atom and volumes by 1.7% on average. Its competing phases and elements may have used any of our builds. Put on one zero, their energies agreed within 0.13 meV per atom in nine of ten, but about one magnetic run in fifty ended in another state."}}, "run_times": {"relaxation_and_ground_state": ["The learned potential PET-MAD, first guess at the structure, which DFT may not use (6 atoms): 15 s on 4 vCPUs (AMD EPYC).", "r²SCAN+rVV10 single point, 2 runs (6 atoms, 36 k-points): 7 s and 14 s (spin-polarised) on 4 vCPUs (Intel Xeon).", "r²SCAN+rVV10 relaxation (6 atoms, 36 k-points, 6 steps): 13 s on 4 vCPUs (Intel Xeon).", "r²SCAN+rVV10 relaxation (6 atoms, 150 k-points, 2 steps): 6 s on 16 vCPUs (Intel Xeon).", "r²SCAN+rVV10 single point with band energies, 2 runs (6 atoms, 36 k-points): 9 s (bands at 22 k-points) and 18 s (bands at 65 k-points) on 4 vCPUs (Intel Xeon).", "r²SCAN+rVV10+SOC single point with band energies (6 atoms, 36 k-points, bands at 10 k-points): 9 s on 16 vCPUs (Intel Xeon).", "Together these used 9.1 vCPU-minutes."]}}